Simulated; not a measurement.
{"formula": "Bi3SbTe6", "space_group": "R-3m", "property": "band gap", "method": {"name": "HSE06, without phonons or spin–orbit coupling, but for the values that name the coupling", "program": "dft", "known_error": "In our tests on 56 compounds of Tl, Pb or Bi, HSE06 without spin–orbit coupling missed the measured gap by 0.5 eV on average, and was usually too wide."}, "notes": ["The change that spin–orbit coupling makes to the gap is from HSE06 made self-consistent with it.", "The gap with the coupling is the one to compare with measurement.", "In our tests on 16 gaps under 4 eV, HSE06 with the coupling was 0.2 eV narrower than measured on average, and it can be 1 eV narrower in an ionic crystal.", "The remaining notes are on the crystal's structure and ground state.", "The ground state's band edges weren't searched for again with spin–orbit coupling, so its gap with that may be too wide. The ground state's two gaps alone don't show whether spin–orbit coupling has inverted the bands."], "caution": "Some of these results are doubtful; see the notes after them.", "values": {"band_gap_eV": 0.71, "gap_type": "direct", "valence_top_at": "Γ", "conduction_bottom_at": "Γ", "least_direct_gap_eV": 0.71, "band_gap_with_spin_orbit_eV": 0.1, "gap_type_with_spin_orbit": "indirect", "least_direct_gap_with_spin_orbit_eV": 0.17}, "structure": {"cell": {"a": 8.737, "c": 31.327}, "sites": [["Bi", "18h", 0.1659, 0.8341, 0.7316], ["Sb", "6c", 0, 0, 0.3972], ["Te", "3a", 0, 0, 0], ["Te", "6c", 0, 0, 0.2126], ["Te", "9e", 0.5, 0, 0], ["Te", "18h", 0.162, 0.838, 0.5481]], "relaxed_in": "r²SCAN+rVV10", "starting_structure": "an ordered model of a disordered alloy, made by putting other elements into a structure from the Materials Project or the Crystallography Open Database and relaxing it with the learned potential PET-OMat"}, "ground_state": {"method": "r²SCAN+rVV10", "program": "dft", "energy_above_hull_meV_per_atom": 0, "band_gap_eV": 0.56, "band_gap_with_spin_orbit_eV": 0.15, "magnetic_order": "none"}, "notes_on_the_results": {"notes": ["In so narrow a gap the coupling may have inverted the bands, which this calculation doesn't check."]}, "run_times": {"this_property": ["HSE06 single point with band energies (20 atoms, 25 k-points, bands at 5 k-points): 45 s on 32 vCPUs (AMD EPYC).", "HSE06 single point with band energies (20 atoms, 16 k-points, bands at 3 k-points): 57 s on 16 vCPUs (AMD EPYC).", "HSE06+SOC single point with band energies, 7 runs (20 atoms, 16 k-points): from 11 min (bands at 2 k-points) to 37 min (bands at 12 k-points) on 8 vCPUs (AMD EPYC), summing to 2.7 h.", "Together these used 23 vCPU-hours."]}}